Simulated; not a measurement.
{"formula": "Sc3TiN4", "space_group": "Cmmm", "property": "orbital make-up of the electronic states", "method": {"name": "r²SCAN, with Löwdin's projections of the states", "program": "our DFT code", "known_error": "In our tests on 61 crystals, our DFT code and VASP agreed within 0.05 eV on a centre and 1 point on a share nine times in ten, but another choice of orbitals often changes a share by 10 to 60% of itself, and typically moves a centre by 0.1 eV, or by 0.3 for an early metal's d and 0.7 for a metal's p."}, "notes": ["Our DFT code projects the states on free atoms' orbitals, made orthogonal by Löwdin's method, and our own script averages over energy, so counts and shares are approximate.", "A shell's centre is the mean energy of the middle 80% of its filled states, over all its element's atoms, and its marks are the means around their 10% and 90% points. Its count includes its share of the bonds, so a formally empty shell has one too.", "What a shell has below the lowest energy that is counted, as in the 2s bands of N, O and F, is left out, so its count can be short.", "Energies are from the Fermi level, and states are counted down to −12 eV. A shell may have gaps between its marks, so its centre is a mean and needn't be a level. Weight in a distant band can pull a mark far out, and the centre too.", "Densities of states are of both spins, and are converged to about 5%, except beside narrow peaks and in dips. Those at the Fermi level are averaged over about 0.1 eV, so beside a steep edge they take in its tail.", "The rest of the states lies in shells that aren't named, such as most elements' outer s, or in no orbital, as between the atoms. Most metals' empty p shells aren't projected on, so their neighbours' counts and shares take in part of that weight.", "The d shell of Sc is wide enough to take in part of the neighbours' states, so its weight in the filled states and at the Fermi level can be too high."], "structure": {"cell": {"a": 6.262, "b": 8.827, "c": 3.123}, "sites": [["Sc", "2a", 0, 0, 0], ["Sc", "4f", 0.25, 0.25, 0.5], ["Ti", "2b", 0.5, 0, 0], ["N", "4h", 0.2601, 0, 0.5], ["N", "4i", 0, 0.2561, 0]], "relaxed_in": "r²SCAN", "starting_structure": "a calculated one from the Alexandria database"}, "values": {"filled_shells": {"Sc 3d": {"electrons_per_atom": 1.5, "centre_eV": -4.01, "lower_mark_eV": -5.7, "upper_mark_eV": -1.7}, "Ti 3d": {"electrons_per_atom": 2.3, "centre_eV": -3.94, "lower_mark_eV": -5.7, "upper_mark_eV": -0.6}, "N 2p": {"electrons_per_atom": 4.2, "centre_eV": -4.19, "lower_mark_eV": -5.7, "upper_mark_eV": -2.8}}, "states_at_the_fermi_level_per_eV_per_atom": 0.18, "mean_states_per_eV_per_atom_in_ranges_from_the_fermi_level": {"−1.5 to 0 eV": 0.083, "−0.3 to 0 eV": 0.16, "0 to 0.3 eV": 0.23, "0 to 1.5 eV": 0.38}, "shares_at_the_fermi_level_percent": {"Ti 3d": 44, "Sc 3d": 37, "N 2p": 16, "the rest": 2}, "states_at_the_fermi_level_per_eV_per_atom_of_its_element": {"Sc 3d": 0.18, "Ti 3d": 0.62, "N 2p": 0.057}}, "ground_state": {"method": "r²SCAN", "program": "our DFT code", "energy_above_hull_meV_per_atom": 3, "magnetic_order": "none"}, "notes_on_the_results": {"notes": ["Within 1.5 eV of the Fermi level the density of states, per eV and atom and averaged over about 0.1 eV, is highest (0.51) at +1.25 eV. Within 1.5 eV of the Fermi level it is lowest (0.008) at −1.45 eV."]}, "run_times": {"this_property": ["Our DFT code, r²SCAN single point with density of states (8 atoms, 539 k-points, 3,549-point k-mesh for the density of states): 10 s on 16 vCPUs (AMD EPYC)."]}}